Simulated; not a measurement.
{"title": "Diffusion of W through MoP, by Mo vacancies", "series": ["Guests in MoP, on the Mo site", "W in conducting borides, oxides and phosphides, on a metal's site"], "method": "Plane-wave PAW DFT in our DFT code, in a neutral periodic cell of the ideal crystal, of fixed size, at 0 K, with no zero-point energy or spin–orbit coupling. The learned potential PET-OMat-S 1.0 proposed starting structures, and gives none of the values. r²SCAN relaxed them with quicker settings: a 2×2×2 k-mesh, a smearing of 0.2 eV, coarser grids, larger cores for a host's late metals, and plane waves that fade out around 390 eV. r²SCAN's energies are single points at those structures, on a 5×5×5 mesh (interpolated from a coarser one) with that cutoff at 450 eV and a search for lower electronic and magnetic states, and are extrapolated from a smearing of 0.1 eV to none. PBEsol, RPBE and optB86b-vdW gave single points on the coarse mesh, with spin only where r²SCAN has moments and with those structures stretched to each one's own lattice, and take r²SCAN's correction for the mesh. HSE06 did likewise at r²SCAN's lattice, for r²SCAN's lowest form and highest saddle alone, though a hybrid on so coarse a mesh is unreliable in a conductor.", "search": "The potential found 13 forms and tried 74 paths between them. r²SCAN then made 14 relaxations, screened the saddles that could matter by single points, and made 6 climbing-image elastic bands, from bent starts. No saddle's vibrations were calculated. The search allows one vacancy, within 5.8 Å of the guest, and at most one host atom on a wrong site, so it leaves out clusters of vacancies. This is diffusion through the perfect lattice, while in a real film grain boundaries are often much faster.", "definitions": "The migration barrier is the highest saddle of the lowest path found on which the guest can travel without end, over the defect's lowest form. The pair has to travel as a whole, so the vacancy must also get round the guest, or leave it and come back. A binding energy is positive where the two attract. The activation energies are the highest saddle over the lone guest on its site, with and without the cost of making the vacancy, and hold at low temperature while few guests are paired. But where a vacancy costs less than the binding energy, most guests on these sites are paired in equilibrium, so the one with equilibrium vacancies counts from the pair, and equals the migration barrier. Clusters aren't allowed for. A guest that prefers another sort of site has to pay that difference too. A removed host atom goes to a reservoir at either of two limits. Each is where the host meets that pure element (body-centred cubic Mo; black P) or, if that comes first, where the other element's vacancies cost nothing. Each method has its own limits, which are named as in r²SCAN. These are outer bounds, which ignore antisites, the host's other compounds and any that the guest would form. A relaxation volume is by how much the defect would swell the crystal at a fixed shape (which the bulk modulus also assumes), and directions are on the conventional cell's three axes.", "known_errors": "Against measurements, the main method's activation energies with equilibrium vacancies, taken at a pure element's chemical potential or midway between the two and not at these records' narrower limits, were 51% off on average (2.25 eV, and at worst 101% too high, for Mo in MoSi₂) for 10 cases in TiC, ZrC, NbC, NiAl, MoSi₂, TiSi₂, CoSi₂ and TiN, and 9 were too high. That misses our mark for the values. The other functionals erred alike. The cell's size and the search's limits explain a part. The rest, which wasn't tested, is probably that real samples are off stoichiometry, and diffuse by clusters of defects or along boundaries. So diffusion in a real film may be many decades faster. The barrier wasn't checked apart from the other terms. In tests, a final mesh 1.6 times as dense moved 9 barriers by 0.01 eV on average (0.4% of their size, and 0.03 eV at most), and 21 vacancies' formation energies by 0.03 eV on average (1.4% of their size, and 0.13 eV at most). Cells of twice the size moved 14 barriers by 0.09 eV on average (3.0% of their size, and 0.39 eV at most), and 12 vacancies' formation energies by 0.07 eV on average (2.3% of their size, and 0.29 eV at most). VASP in our DFT code's place moved 7 barriers by 0.01 eV on average (0.3% of their size, and 0.02 eV at most), and 4 vacancies' formation energies by 0.01 eV on average (0.3% of their size, and 0.02 eV at most). The search can miss a lower path or form. Of 53 routes that a test searched again, twice as hard and with other potentials, 4 ended with a saddle or a resting form over 0.1 eV lower, and 2 with one that much higher, by up to 23% of the barrier. Binding energies are less sure in proportion. The denser mesh moved 7 of them by 0.03 eV on average (9% of their size, and 0.06 eV at most), and the larger cells moved 10 by 0.04 eV (10%, and 0.14 eV at most).", "doubts": ["Some of these results are doubtful; see the notes after them."], "host": {"name": "MoP", "structure": "WC type", "space_group": "P-6m2 (187)", "r²SCAN lattice constants, Å": [3.236, 3.236, 3.181], "r²SCAN bulk modulus, GPa": 233, "supercell": "128 sites, at least 12.73 Å from their images", "formation energy, eV per atom": {"r²SCAN": -0.71, "PBEsol": -0.76, "RPBE": -0.63, "optB86b-vdW": -0.69}, "r²SCAN mean Bader charges, e": {"Mo": 0.81, "P": -0.81}, "r²SCAN chemical potentials, in eV from the pure elements'": {"Mo-rich": {"Mo": 0.0, "P": -1.41}, "P-rich": {"Mo": -1.41, "P": 0.0}}}, "values": {"migration barrier, eV": {"r²SCAN": 4.45, "PBEsol": 4.5, "RPBE": 4.21, "optB86b-vdW": 4.33, "HSE06": 4.55}, "vacancy's formation energy, eV": {"against pure Mo": {"r²SCAN": 2.31, "PBEsol": 2.41, "RPBE": 2.08, "optB86b-vdW": 2.24}, "Mo-rich": {"r²SCAN": 2.31, "PBEsol": 2.41, "RPBE": 2.08, "optB86b-vdW": 2.24}, "P-rich": {"r²SCAN": 0.9, "PBEsol": 0.88, "RPBE": 0.82, "optB86b-vdW": 0.87}}, "activation energy with equilibrium vacancies, eV": {"Mo-rich": {"r²SCAN": 6.62, "PBEsol": 6.79, "RPBE": 6.17, "optB86b-vdW": 6.45}, "P-rich": {"r²SCAN": 5.21, "PBEsol": 5.27, "RPBE": 4.91, "optB86b-vdW": 5.08}}, "binding energy of the lowest pair, eV": {"r²SCAN": 0.13, "PBEsol": 0.11, "RPBE": 0.12, "optB86b-vdW": 0.12}, "activation energy at a fixed concentration of vacancies, eV": {"r²SCAN": 4.32, "PBEsol": 4.38, "RPBE": 4.09, "optB86b-vdW": 4.21}, "r²SCAN binding energy of a pair 5.6 Å apart, partly with the quicker settings, eV": 0.01, "the path's highest hop that moves the guest": {"in which": "the guest moves 3.24 Å", "its top over the lowest pair, eV": {"r²SCAN": 4.45, "PBEsol": 4.5, "RPBE": 4.21, "optB86b-vdW": 4.33, "HSE06": 4.55}}, "directions": "That barrier is for travel within the (0 0 1) plane or any equivalent. A vacancy that goes further than 5.8 Å from the guest wasn't tried, and might open more directions at that barrier.", "migration barrier in all three dimensions (an upper bound), eV": {"r²SCAN": 5.58, "PBEsol": 5.89, "RPBE": 5.3, "optB86b-vdW": 5.64}, "agreement": "r²SCAN, PBEsol, RPBE and optB86b-vdW put the migration barrier from 4.21 to 4.50 eV, a spread of 7% of r²SCAN's value."}, "rates": {"about": "Each is log₁₀ of a rate in s⁻¹, as ν exp(−E/kT) with that functional's energy. ν is 3.3 THz, the frequency in a sine-shaped well of the limiting hop's r²SCAN height, length and mass. That leaves out the entropy and the number of equivalent hops, which can add two or more decades, and an error of 0.1 eV is 0.75 decades at 400 °C.", "one pair's passages over the highest saddle": {"100 °C": {"r²SCAN": -47.5, "PBEsol": -48.2, "RPBE": -44.3, "optB86b-vdW": -46.0}, "400 °C": {"r²SCAN": -20.8, "PBEsol": -21.2, "RPBE": -19.0, "optB86b-vdW": -19.9}, "800 °C": {"r²SCAN": -8.4, "PBEsol": -8.6, "RPBE": -7.3, "optB86b-vdW": -7.8}}}, "the lowest form, in r²SCAN": {"form": "The guest is on a site of Mo, 0.02 Å from its centre. Empty site: Mo (3.2 Å from the guest).", "guest's nearest atoms' distances, Å": {"P": [2.4, 2.41, 2.41, 2.48, 2.48, 2.48]}, "guest's Bader charge, e": 0.95, "guest's Bader volume, Å³": 14.2, "guest's moment, μB": 0.0, "relaxation volume, Å³": -2.7, "atoms around the guest (x y z from it, Å)": "P 1.58 -0.91 1.57; P 0.00 1.83 1.57; P -1.58 -0.91 1.57; P 1.63 -0.94 -1.62; P -1.64 -0.94 -1.61; P 0.00 1.89 -1.61; Mo 0.00 0.00 -3.20; Mo 3.23 -0.01 -0.02; Mo 1.62 -2.80 -0.02; Mo 1.61 2.80 -0.02; Mo -1.62 -2.80 -0.02; Mo -3.24 -0.01 -0.02; Mo -1.61 2.81 -0.02"}, "the highest saddle, in r²SCAN": {"on a hop in which": "the guest moves 3.24 Å", "guest's nearest atoms' distances, Å": {"P": [2.29, 2.3, 2.53, 2.54, 2.84, 2.85], "Mo": [2.63]}, "guest's Bader charge, e": 0.98, "guest's Bader volume, Å³": 15.7, "guest's moment, μB": 0.0, "relaxation volume, Å³": 3.2, "atoms around the guest (x y z from it, Å)": "P -0.41 -1.46 -1.72; P -0.41 -1.45 1.73; P 1.29 1.54 -1.54; P 1.29 1.54 1.55; Mo -0.32 2.61 0.01; P -1.91 1.45 -1.51; P -1.91 1.46 1.53; Mo -0.35 -3.25 0.01; Mo 1.26 -0.35 -3.13; Mo 1.26 -0.35 3.14"}, "path": {"about": "Energies here are r²SCAN's with the quicker settings, over form A, which is the lowest with the final ones. These hops can be repeated without end, and each round advances the guest by 2.8 Å along [1 -1 0] on average.", "forms": {"A": {"energy, eV": 0.0, "form": "The guest is on a site of Mo, 0.02 Å from its centre. Empty site: Mo (3.2 Å from the guest)."}, "B": {"energy, eV": 0.11, "form": "The guest is on a site of Mo, 0.0 Å from its centre. Empty site: Mo (3.2 Å from the guest)."}}, "hops": [{"from": "B", "to": "B", "in which": "the guest moves 3.24 Å", "top, eV": 4.34}, {"from": "B", "to": "B", "in which": "an atom of Mo moves 3.25 Å", "top, eV": 4.06}, {"from": "B", "to": "B", "in which": "an atom of Mo moves 3.24 Å", "top, eV": 4.03}]}, "notes_on_the_results": {"doubts": ["The final run for another saddle fell 0.04 eV into another electronic or magnetic state, and the atoms weren't relaxed again."]}, "run_times": ["r²SCAN relaxation of the perfect supercell, in our DFT code (128 atoms): 72 s on 16 vCPUs (AMD EPYC).", "r²SCAN single points at the full cutoff, on the fine mesh with a search for lower electronic states, and on the coarse mesh, in our DFT code, 6 runs (127 to 128 atoms): 1,056 to 3,651 s each on 16 vCPUs (AMD EPYC, AMD EPYC 9755, Intel Xeon).", "single points in PBEsol, RPBE, optB86b-vdW, in our DFT code, 4 runs (127 to 128 atoms): 131 to 4,335 s each on 8 vCPUs (AMD EPYC, AMD EPYC 9755).", "relaxations of a reference crystal or molecule in each functional, in our DFT code, 8 runs (1 to 8 atoms): 5 to 62 s each on 8 vCPUs (AMD EPYC).", "a search for forms and paths with the learned potential PET-OMat-S 1.0, which only proposes structures (127 atoms): 729 s on 8 vCPUs (Intel Xeon).", "a stretch of the search for the lowest path, which is many r²SCAN relaxations and elastic bands, in our DFT code, 7 runs (127 atoms): 1,058 to 13,470 s each on 16 vCPUs (AMD EPYC, Intel Xeon).", "single points in HSE06, in our DFT code (127 atoms): 60 s on one H100.", "a search for single sites' forms with the learned potential PET-OMat-S 1.0, which only proposes structures, 2 runs (127 to 128 atoms): 33 to 412 s each on 4 vCPUs (AMD EPYC).", "r²SCAN relaxations of one site, in our DFT code, 2 runs (127 to 128 atoms): 73 to 428 s each on 8 vCPUs (AMD EPYC, Intel Xeon).", "r²SCAN single points at the full cutoff, on the fine mesh with a search for lower electronic states, and on the coarse mesh, in our DFT code, 2 runs (127 to 128 atoms): 394 to 407 s each on 32 vCPUs (AMD EPYC)."]}